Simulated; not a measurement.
{"title": "On α-cristobalite SiO₂(101) with 4.9 F per nm², WCl₆ hands one Cl to one Si atom, and leaves with one of the surface's halogen atoms", "sort": "barrier of a ligand exchange", "process": "A model of a step in thermal atomic layer etching. Materials and reagents are varied systematically, so this pair needn't be a known or workable etch.", "equation": "F* + WCl₆ → Cl* + WFCl₅", "notation": "A star marks what is bound to the surface. Each gas is the one written molecule, though some would condense or form dimers, as those of Al and Ga do strongly.", "surface": "α-cristobalite SiO₂(101) with 4.9 F per nm². The reacting atom is one of the top Si atoms, chosen for its bonds to F. It starts with 3 O and 1 F as neighbours, of which 1 F is terminal. Only paths that hand the ligand to that atom were searched.", "series": [{"series": "On fluorides and fluorinated surfaces, WCl₆ hands one Cl to a metal atom, and leaves with one of the surface's halogen atoms", "what_changes": "the surface", "here": "α-cristobalite SiO₂(101) with 4.9 F per nm²"}, {"series": "On α-cristobalite SiO₂(101) with 4.9 F per nm², a reagent hands one Cl to one Si atom, and leaves with one of the surface's halogen atoms", "what_changes": "the reagent", "here": "WCl₆"}], "method": {"slab": "The slab was cut from the bulk crystal, with two sheets of tetrahedra. Its lowest layers are held at the bulk's places, and their cut bonds are capped with H. Its top was annealed with the learned potential PET-MAD-S 1.6, and r²SCAN+rVV10 then chose among several forms. For this record DFT relaxed all but the 40 held atoms of the slab's 104 (Si₃₂H₈O₅₆F₈), in a periodic cell of 12.86 by 12.86 Å at 99° (1.63 nm²) that is 25 Å high.", "dft": "Plane-wave PAW DFT, with a cutoff of 570 eV (around which the plane waves fade out), the Γ point alone, Gaussian smearing of 0.02 eV and a dipole correction. Each gas is one molecule in a box, at the same cutoff. Structures were converged on r²SCAN+rVV10's own forces, to 0.03 eV/Å unless a doubt says otherwise, by our optimiser, in which a learned potential only chooses the next point. Each energy is then a single point with a search for lower electronic states, magnetic ones included. The values in HSE06-D3(BJ), rev-vdW-DF2, RPBE and ωB97M-V are such single points on r²SCAN+rVV10's structures, and not those methods' own minima or saddles. RPBE has no dispersion term, so can put a state that dispersion binds, as it does a large adsorbed molecule, far too high.", "search": "Paths were searched with the potential PET-MAD (PET-MAD-S 1.6, learned from r²SCAN without spin), with D3(BJ) added. From 6 choices of reacting atoms it relaxed 224 poses with the bonds half made, tried to climb from 35 of them to saddles, and drove the bonds from 20 other starts, and found 25 paths, repeats included. 6 of the lowest paths were then tried in DFT. The record gives one that runs downhill from the gas if there is one, and otherwise the lowest, preferring those without side reactions. Each saddle has a negative curvature in DFT, and was followed down on both sides. A lower path, or another reaction altogether, may exist. Any barrier between the gas and the path's start wasn't searched for in DFT. Where a path's products lie above its saddle, it was ranked mostly by their energy in the potential. The potential also searched for deeper bound states, from about 30 starts in which the ligand had already passed. By the potential, none was deep enough for its rise to the products to exceed the path's largest.", "zero_point_terms": "They are harmonic, from the vibrations of 12 atoms at and around the reacting bonds, with all the others held.", "warnings": "The optimiser's points go through the program's interface for dynamics, which can warn of a trajectory's energy whenever the search jumps to an unrelated structure. A real change of electronic state at a given structure shows against its single point, and is then listed as a doubt."}, "known_errors": ["This sort missed our check against the temperatures at which chlorosilanes begin to exchange Cl for F on fluoride powders, which tests only an order. Over 14 cases, the path's highest point over the free reagent in r²SCAN+rVV10 put 16 of 22 like pairs (73%) in the measured order, where the mark was 75% and chance gives 50%. No other reagent or sort of surface was tested. Si(CH₃)₄, which doesn't react, lay above SiCl₄ on 5 of the 5 fluorides that have both values, where the mark was 5 of 6. No single step's measured barrier was found.", "A search with twice the effort and another seed led DFT to a highest saddle or a product over 0.1 eV lower in 8 of 28 repeated cases (by up to 1.19 eV), and to another sort of outcome in 3. On bare oxides alone, it found a lower one in 4 of 7. A finer k-mesh changed 14 cases' energies by 0.003 eV on average (0.4% of their mean size), and by at most 0.01.", "Molecules and crystals passed our check of the changes between like cases, against measured or tabulated enthalpies, which include the vibrations that these energies lack. r²SCAN+rVV10's mean errors, with their shares of the enthalpies' mean size, were 0.17 eV (5%) for 19 sublimations of halides, 0.10 eV (9%) for 13 gaseous dimers and adducts, 0.31 eV (33%) for 9 gas reactions that each exchange two to four F for Cl (half of it from InF₃ alone) and 0.33 eV (35%) for 4 reactions that form gaseous acetylacetonates. In the first two groups its values mostly lie above the enthalpies. On r²SCAN+rVV10's structures the four shares were 4, 8, 50 and 52% in HSE06-D3(BJ); 11, 10, 39 and 46% in rev-vdW-DF2; 43, 42, 41 and 53% in RPBE; 4, 5, 35 and 24% in ωB97M-V.", "Energies are electronic ones, extrapolated to no smearing, with no zero-point, thermal or entropy terms and no spin–orbit coupling. They hold for this slab and coverage, and the slab's size wasn't varied for this case."], "reacting_bonds": {"site_and_mechanism": "W goes to a terminal F of the same Si atom", "bonds_to_form": ["Cl107–Si82", "W105–F102"], "bonds_to_break": ["W105–Cl107"], "bonds_free_to_break_or_stay": ["F102–Si82"]}, "outcome": "One saddle was found on the path.", "values": [{"quantity": "barrier", "definition": "The energy of the saddle less that of the adsorbed complex. The path itself starts 0.18 eV above the latter, and no barrier between those two was calculated.", "eV": {"r²SCAN+rVV10": 1.88, "HSE06-D3(BJ)": 1.94, "rev-vdW-DF2": 1.86, "RPBE": 2.32, "ωB97M-V": 1.72}, "agreement": "The slab's 4 methods with dispersion span 0.22 eV, or 12% of r²SCAN+rVV10's value.", "zero_point_term_to_add_eV": {"r²SCAN+rVV10": 0.0}}, {"quantity": "saddle's energy from the gas", "definition": "The energy of the saddle less that of the reactants apart. It's negative where the saddle lies below the gas's level.", "eV": {"r²SCAN+rVV10": 1.44, "HSE06-D3(BJ)": 1.39, "rev-vdW-DF2": 1.51, "RPBE": 2.63, "ωB97M-V": 1.26}, "agreement": "The slab's 4 methods with dispersion agree on the sign, and span 0.25 eV, or 17% of r²SCAN+rVV10's value. RPBE, without dispersion, has the same sign as r²SCAN+rVV10.", "zero_point_term_to_add_eV": {"r²SCAN+rVV10": 0.01}}, {"quantity": "reverse barrier", "definition": "The energy of the saddle less that of the path's end.", "eV": {"r²SCAN+rVV10": 1.61, "HSE06-D3(BJ)": 1.65, "rev-vdW-DF2": 1.58, "RPBE": 2.05, "ωB97M-V": 1.5}, "agreement": "The slab's 4 methods with dispersion span 0.15 eV, or 9% of r²SCAN+rVV10's value.", "zero_point_term_to_add_eV": {"r²SCAN+rVV10": 0.01}}, {"quantity": "largest rise", "definition": "Each method's own largest rise from one state to a later one, between the reactants and the products, among the states that it calculated. In r²SCAN+rVV10 it's from the adsorbed complex to the saddle.", "eV": {"r²SCAN+rVV10": 1.88, "HSE06-D3(BJ)": 1.94, "rev-vdW-DF2": 1.86, "RPBE": 2.63, "ωB97M-V": 1.72}, "agreement": "The slab's 4 methods with dispersion span 0.22 eV, or 12% of r²SCAN+rVV10's value.", "zero_point_term_to_add_eV": {"r²SCAN+rVV10": 0.0}}, {"quantity": "adsorption energy", "definition": "The energy of the adsorbed complex less that of the reactants apart. It's negative where the gas binds, before it reacts. Only places near the reacting sites were searched.", "eV": {"r²SCAN+rVV10": -0.44, "HSE06-D3(BJ)": -0.55, "rev-vdW-DF2": -0.35, "RPBE": 0.32, "ωB97M-V": -0.46}, "agreement": "The slab's 4 methods with dispersion agree on the sign, and span 0.20 eV, or 45% of r²SCAN+rVV10's value. RPBE, without dispersion, has the opposite sign to r²SCAN+rVV10.", "zero_point_term_to_add_eV": {"r²SCAN+rVV10": 0.01}}, {"quantity": "reaction energy", "definition": "The energy of the products apart less that of the reactants apart. It's negative where the step releases energy. The surface after was relaxed from this path's end, and may not be in its lowest form.", "eV": {"r²SCAN+rVV10": 0.28, "HSE06-D3(BJ)": 0.29, "rev-vdW-DF2": 0.28, "RPBE": 0.27, "ωB97M-V": 0.22}, "agreement": "The slab's 4 methods with dispersion agree on the sign, and span 0.07 eV, or 25% of r²SCAN+rVV10's value. RPBE, without dispersion, has the same sign as r²SCAN+rVV10.", "zero_point_term_to_add_eV": {"r²SCAN+rVV10": -0.01}}, {"quantity": "reaction energy before anything leaves", "definition": "The energy of the path's end less that of the reactants apart.", "eV": {"r²SCAN+rVV10": -0.17, "HSE06-D3(BJ)": -0.26, "rev-vdW-DF2": -0.07, "RPBE": 0.58, "ωB97M-V": -0.24}, "agreement": "The slab's 4 methods with dispersion agree on the sign, and span 0.19 eV, or 112% of r²SCAN+rVV10's value. RPBE, without dispersion, has the opposite sign to r²SCAN+rVV10.", "zero_point_term_to_add_eV": {"r²SCAN+rVV10": 0.0}}, {"quantity": "desorption energy of what leaves", "definition": "The energy of the products apart less that of the path's end. It includes the surface's relaxation afterwards, and no barrier to it was searched for.", "eV": {"r²SCAN+rVV10": 0.44, "HSE06-D3(BJ)": 0.55, "rev-vdW-DF2": 0.35, "RPBE": -0.32, "ωB97M-V": 0.46}, "agreement": "The slab's 4 methods with dispersion agree on the sign, and span 0.20 eV, or 45% of r²SCAN+rVV10's value. RPBE, without dispersion, has the opposite sign to r²SCAN+rVV10.", "zero_point_term_to_add_eV": {"r²SCAN+rVV10": -0.01}}], "rate_constants": {"about": "log₁₀ of rates in s⁻¹ over one saddle at one site, by harmonic transition-state theory. Each takes its method's energies, and r²SCAN+rVV10's quantum vibrations of the atoms that the zero-point terms cover, with those under 50 cm⁻¹ raised to that. The spread is that of the methods with dispersion. It isn't the whole error, since tunnelling, other paths, anharmonic motion and the other atoms' entropy are left out. None is given where a barrier is too low for the theory, or from a molecule that the method binds by under 3kT. They haven't been checked against measurements, and aren't rates of growth or etching.", "tables": [{"of": "From the gas over the saddle. It's for a free site and an ideal gas at 1 Torr, and holds while adsorbed molecules mostly desorb again. None is given where they would mostly fill the site.", "rates": [{"celsius": 150, "log10_per_second": {"r²SCAN+rVV10": -17.9, "HSE06-D3(BJ)": -17.3, "rev-vdW-DF2": -18.7, "RPBE": -32.1, "ωB97M-V": -15.8}, "spread_in_decades": 2.9}, {"celsius": 250, "log10_per_second": {"r²SCAN+rVV10": -14.5, "HSE06-D3(BJ)": -14.0, "rev-vdW-DF2": -15.1, "RPBE": -26.0, "ωB97M-V": -12.8}, "spread_in_decades": 2.3}, {"celsius": 350, "log10_per_second": {"r²SCAN+rVV10": -12.1, "HSE06-D3(BJ)": -11.7, "rev-vdW-DF2": -12.6, "RPBE": -21.8, "ωB97M-V": -10.7}, "spread_in_decades": 1.9}]}, {"of": "From the adsorbed complex over the saddle. The molecule can desorb instead, so this doesn't rank gases by how readily they react.", "rates": [{"celsius": 150, "log10_per_second": {"r²SCAN+rVV10": -10.8, "HSE06-D3(BJ)": -11.5, "rev-vdW-DF2": -10.5, "RPBE": null, "ωB97M-V": -8.9}, "spread_in_decades": 2.6}, {"celsius": 250, "log10_per_second": {"r²SCAN+rVV10": -6.5, "HSE06-D3(BJ)": -7.1, "rev-vdW-DF2": -6.3, "RPBE": null, "ωB97M-V": -5.0}, "spread_in_decades": 2.1}, {"celsius": 350, "log10_per_second": {"r²SCAN+rVV10": -3.7, "HSE06-D3(BJ)": -4.1, "rev-vdW-DF2": -3.5, "RPBE": null, "ωB97M-V": -2.4}, "spread_in_decades": 1.7}]}, {"of": "Backwards from the path's end over the saddle. The molecule can desorb instead, so this doesn't rank gases by how readily they react.", "rates": [{"celsius": 150, "log10_per_second": {"r²SCAN+rVV10": -7.9, "HSE06-D3(BJ)": -8.3, "rev-vdW-DF2": -7.5, "RPBE": null, "ωB97M-V": -6.6}, "spread_in_decades": 1.7}, {"celsius": 250, "log10_per_second": {"r²SCAN+rVV10": -4.2, "HSE06-D3(BJ)": -4.6, "rev-vdW-DF2": -3.9, "RPBE": null, "ωB97M-V": -3.2}, "spread_in_decades": 1.4}, {"celsius": 350, "log10_per_second": {"r²SCAN+rVV10": -1.7, "HSE06-D3(BJ)": -2.0, "rev-vdW-DF2": -1.5, "RPBE": null, "ωB97M-V": -0.8}, "spread_in_decades": 1.2}]}]}, "states": {"about": "All of these are r²SCAN+rVV10's, unless a key names another method. An atom's number is its place in the cell, and a bonded neighbour is any atom within about 1.3 times the sum of the covalent radii, which at a saddle can be a mere contact. Energies count from the surface before the step, with any arriving gas far away. An imaginary wavenumber is from DFT's curvature along a direction that the optimiser's model gave, so its size is a lower limit. A slab's gap and edges are those of the whole thin slab at its k-points, surface states and underside included, so they aren't the material's own. Where a molecule has no bound empty level, its LUMO is a state of its box. The dipole is the whole cell's, and is positive where its positive end is on top.", "in_order": [{"state": "the surface before the step", "is": "a minimum", "lengths_Å": {"F102–Si82": 1.57}, "bonded_neighbours_Å": {"Si82": "F102 1.57, O86 1.61, O80 1.61, O58 1.62", "F102": "Si82 1.57"}, "bader_charges_e": {"Si82": 3.37, "F102": -0.86}, "gap_eV": {"r²SCAN+rVV10": 7.07, "HSE06-D3(BJ)": 8.23}, "band_edges_from_the_vacuum_eV": {"r²SCAN+rVV10": {"highest_filled": -9.39, "lowest_empty": -2.32}, "HSE06-D3(BJ)": {"highest_filled": -10.29, "lowest_empty": -2.06}}, "dipole_e_Å": -1.07}, {"state": "the arriving gas", "is": "a molecule of WCl₆", "lengths_Å": {"W105–Cl107": 2.29}, "bonded_neighbours_Å": {"W105": "Cl110 2.29, Cl108 2.29, Cl107 2.29, Cl106 2.29, Cl111 2.29, Cl109 2.29", "Cl107": "W105 2.29"}, "bader_charges_e": {"W105": 2.55, "Cl107": -0.42}, "homo_lumo_gap_eV": {"r²SCAN+rVV10": 2.4, "HSE06-D3(BJ)": 3.2}}, {"state": "the adsorbed complex", "is": "a minimum off the path, the lowest that was found with the gas whole, which may lie at another site", "energy_eV": -0.44, "lengths_Å": {"W105–Cl107": 2.29, "Cl106–Si82": 3.65, "Cl110–O86": 3.16}, "bonded_neighbours_Å": {"Si82": "F102 1.57, O86 1.60, O80 1.61, O58 1.62", "O86": "Si82 1.60, Si62 1.60", "W105": "Cl111 2.28, Cl107 2.29, Cl109 2.29, Cl108 2.29, Cl110 2.30, Cl106 2.31", "Cl106": "W105 2.31", "Cl107": "W105 2.29", "Cl110": "W105 2.30"}, "bader_charges_e": {"Si82": 3.37, "O86": -1.68, "W105": 2.55, "Cl106": -0.45, "Cl107": -0.42, "Cl110": -0.43, "sum over the atoms from the gas": 0.02}, "gap_eV": {"r²SCAN+rVV10": 2.38, "HSE06-D3(BJ)": 3.19}, "dipole_e_Å": -0.93}, {"state": "the path's start", "is": "a minimum", "energy_eV": -0.26, "lengths_Å": {"Cl107–Si82": 6.25, "W105–F102": 5.2, "W105–Cl107": 2.3, "F102–Si82": 1.57}}, {"state": "the saddle", "is": "a saddle", "energy_eV": 1.44, "lengths_Å": {"Cl107–Si82": 2.39, "W105–F102": 2.37, "W105–Cl107": 2.57, "F102–Si82": 1.7}, "angles_deg": {"W105–Cl107–Si82": 96, "F102–Si82–Cl107": 73, "Cl107–W105–F102": 61, "Si82–F102–W105": 129}, "imaginary_wavenumber_per_cm": 15, "bonded_neighbours_Å": {"Si82": "O80 1.62, O86 1.63, O58 1.65, F102 1.70, Cl107 2.39", "F102": "Si82 1.70, W105 2.37", "W105": "Cl108 2.24, Cl111 2.26, Cl106 2.30, Cl110 2.30, Cl109 2.32, Cl107 2.57, F102 2.37", "Cl107": "Si82 2.39, W105 2.57"}, "bader_charges_e": {"Si82": 3.33, "F102": -0.84, "W105": 2.52, "Cl107": -0.57}, "gap_eV": {"r²SCAN+rVV10": 1.61, "HSE06-D3(BJ)": 2.49}, "dipole_e_Å": -0.62}, {"state": "the path's end", "is": "a minimum", "energy_eV": -0.17, "lengths_Å": {"Cl107–Si82": 2.01, "W105–F102": 1.87, "W105–Cl107": 4.52, "F102–Si82": 3.45}, "bonded_neighbours_Å": {"Si82": "O86 1.61, O80 1.61, O58 1.62, Cl107 2.01", "F102": "W105 1.87", "W105": "F102 1.87, Cl106 2.27, Cl108 2.28, Cl109 2.28, Cl110 2.29, Cl111 2.29", "Cl107": "Si82 2.01"}, "bader_charges_e": {"Si82": 3.3, "F102": -0.6, "W105": 2.71, "Cl107": -0.77}, "gap_eV": {"r²SCAN+rVV10": 2.34, "HSE06-D3(BJ)": 3.14}, "dipole_e_Å": -0.79}, {"state": "the surface after the step", "is": "a minimum", "lengths_Å": {"Cl107–Si82": 2.01}, "bonded_neighbours_Å": {"Si82": "O86 1.61, O80 1.61, O58 1.62, Cl107 2.01", "Cl107": "Si82 2.01"}, "bader_charges_e": {"Si82": 3.3, "Cl107": -0.77}, "gap_eV": {"r²SCAN+rVV10": 6.83, "HSE06-D3(BJ)": 7.82}, "band_edges_from_the_vacuum_eV": {"r²SCAN+rVV10": {"highest_filled": -9.06, "lowest_empty": -2.23}, "HSE06-D3(BJ)": {"highest_filled": -9.79, "lowest_empty": -1.97}}, "dipole_e_Å": -0.99}, {"state": "the leaving gas", "is": "a molecule of WCl₅F", "lengths_Å": {"W105–F102": 1.86}, "bonded_neighbours_Å": {"F102": "W105 1.86", "W105": "F102 1.86, Cl106 2.28, Cl111 2.29, Cl109 2.29, Cl110 2.29, Cl108 2.29"}, "bader_charges_e": {"F102": -0.58, "W105": 2.72}, "homo_lumo_gap_eV": {"r²SCAN+rVV10": 2.33, "HSE06-D3(BJ)": 3.12}}]}, "structures": {"about": "Positions in Å of the reacting groups and the atoms that hold them, with the vacuum along +z. The minima and saddles are r²SCAN+rVV10's. The slab is periodic in its plane, so two bonded atoms may be printed a cell apart.", "the path's start": "O58 3.67 1.54 11.73; O80 2.19 3.59 12.39; Si82 3.50 2.75 12.79; O86 4.80 3.69 12.83; F102 3.31 2.16 14.23; W105 0.79 -0.84 17.66; Cl106 1.69 -0.21 19.67; Cl107 -0.12 -1.47 15.64; Cl108 -1.06 0.45 18.06; Cl109 -0.23 -2.63 18.66; Cl110 1.80 0.94 16.64; Cl111 2.63 -2.14 17.22", "the saddle": "O58 3.81 1.70 11.78; O80 2.26 3.66 12.43; Si82 3.54 2.83 12.96; O86 4.91 3.69 12.83; F102 3.53 3.21 14.61; W105 2.86 1.90 16.46; Cl106 2.71 1.65 18.74; Cl107 2.46 1.01 14.08; Cl108 0.97 3.04 16.03; Cl109 1.78 -0.14 16.68; Cl110 3.88 3.84 17.18; Cl111 4.88 0.98 16.07", "the path's end": "O58 3.68 1.60 11.69; O80 2.18 3.60 12.39; Si82 3.48 2.76 12.81; O86 4.77 3.73 12.85; F102 2.32 5.17 14.99; W105 2.82 5.95 16.60; Cl106 3.52 6.94 18.53; Cl107 3.23 1.92 14.62; Cl108 0.62 6.13 17.16; Cl109 2.87 3.88 17.57; Cl110 2.70 8.00 15.57; Cl111 4.99 5.69 15.90"}, "run_times": ["search for a molecule's low forms with the learned potential OrbMol-v2, 2 runs (7 atoms): 17 to 19 s each on 8 vCPUs (AMD EPYC, Intel Xeon).", "search for the step's paths with the learned potential PET-MAD and D3(BJ) (111 atoms): 5,467 s on 16 vCPUs (AMD EPYC).", "r²SCAN+rVV10 relaxation, with the learned potential PET-MAD choosing the steps, 7 runs (104 to 111 atoms): 36 to 215 s each on 16 vCPUs (AMD EPYC, Intel Xeon, Intel Xeon 6975P-C).", "r²SCAN+rVV10 single point, with a search for lower electronic states, 10 runs (104 to 111 atoms): 45 to 218 s each on 16 vCPUs (AMD EPYC).", "r²SCAN+rVV10 relaxation of a molecule in the DFT code, with the learned potential PET-MAD choosing the steps, 3 runs (7 atoms): 17 to 35 s each on 8 vCPUs (AMD EPYC, Intel Xeon 6975P-C).", "r²SCAN+rVV10 single point of a molecule in the DFT code, with a search for lower electronic states, 5 runs (7 atoms): 34 to 68 s each on 8 vCPUs (AMD EPYC, AMD EPYC 9755).", "r²SCAN+rVV10 search for saddles and their ends in the DFT code, with the learned potential PET-MAD choosing the steps (111 atoms): 994 s on 16 vCPUs (AMD EPYC).", "rev-vdW-DF2 single point of a molecule in the DFT code, with a search for lower electronic states, 4 runs (7 atoms): 23 to 42 s each on 8 vCPUs (AMD EPYC, AMD EPYC 9755).", "RPBE single point of a molecule in the DFT code, with a search for lower electronic states, 4 runs (7 atoms): 12 to 20 s each on 8 vCPUs (AMD EPYC, AMD EPYC 9755).", "HSE06-D3(BJ) single point of a molecule in the DFT code, with a search for lower electronic states, 3 runs (7 atoms): 9 to 14 s each on one H100.", "ωB97M-V single point of a molecule in the DFT code, with a search for lower electronic states, 3 runs (7 atoms): 15 to 16 s each on one H100.", "rev-vdW-DF2 single point, with a search for lower electronic states, 3 runs (104 atoms): 32 to 58 s each on 16 vCPUs (AMD EPYC).", "RPBE single point, with a search for lower electronic states, 3 runs (104 atoms): 19 to 37 s each on 16 vCPUs (AMD EPYC).", "HSE06-D3(BJ) single point, with a search for lower electronic states, 2 runs (104 atoms): 16 to 18 s each on one H200.", "ωB97M-V single point, with a search for lower electronic states, 2 runs (104 atoms): 29 to 30 s each on one H200.", "rev-vdW-DF2 single points on 4 structures in the DFT code, with a search for lower electronic states (111 atoms): 446 s on 16 vCPUs (Intel Xeon Platinum 8488C).", "RPBE single points on 4 structures in the DFT code, with a search for lower electronic states (111 atoms): 122 s on 16 vCPUs (AMD EPYC).", "HSE06-D3(BJ) single points on 4 structures in the DFT code, with a search for lower electronic states (111 atoms): 69 s on one H100.", "ωB97M-V single points on 4 structures in the DFT code, with a search for lower electronic states (111 atoms): 128 s on one H100.", "r²SCAN+rVV10 force constants by finite differences in the DFT code, 5 runs (104 to 111 atoms): 197 to 1,155 s each on 16 vCPUs (AMD EPYC, AMD EPYC 9755).", "r²SCAN+rVV10 force constants by finite differences in the DFT code, 2 runs (7 atoms): 163 to 300 s each on 8 vCPUs (AMD EPYC, Intel Xeon 6975P-C).", "search for bound states with the learned potential PET-MAD and D3(BJ) (111 atoms): 282 s on 16 vCPUs (AMD EPYC).", "HSE06-D3(BJ) single point, with a search for lower electronic states (104 atoms): 127 s on 16 vCPUs (AMD EPYC).", "ωB97M-V single point, with a search for lower electronic states (104 atoms): 360 s on 16 vCPUs (AMD EPYC).", "search for low forms with the learned potential PET-MAD and D3(BJ) (104 atoms): 664 s on 16 vCPUs (AMD EPYC).", "r²SCAN+rVV10 relaxation of a molecule in the DFT code, with the learned potential OrbMol-v2 choosing the steps, 2 runs (7 atoms): 18 to 25 s each on 16 vCPUs (AMD EPYC).", "HSE06-D3(BJ) single point of a molecule in the DFT code, with a search for lower electronic states (7 atoms): 8 s on one H200.", "ωB97M-V single point of a molecule in the DFT code, with a search for lower electronic states (7 atoms): 18 s on one H200."]}